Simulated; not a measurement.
{"property": "capture of carriers at a defect's level", "host": "rutile TiO₂", "formula": "TiO2", "space_group": "P4_2/mnm", "defect": "Re on a site of Ti", "symbol": "Re_Ti", "level": "(+2/+1)", "series": ["Capture at the levels of Re_Ti in rutile TiO₂", "Capture at the (+2/+1) level of Re_Ti in rutile TiO₂, alone and with a neighbouring defect", "Capture at the (+2/+1) level of defects on a site of Ti in rutile TiO₂", "Capture at the (+2/+1) level of Re on a cation's site, in several hosts"], "method": "Every value is calculated by DFT, and not measured, in our plane-wave PAW DFT code. Each is under its method's name: the screened hybrid HSE06; DD-r²SCAN, which is r²SCAN with a share of 1/ε∞ = 0.143 of unscreened exact exchange; the middle-range hybrid HISS; or plain r²SCAN, whose gap is too narrow. The cell has 144 sites, on r²SCAN's lattice, with one mean-value k-point and smooth cutoffs centred on 510 eV (HSE06 and HISS) and 540 eV (DD-r²SCAN and r²SCAN). Each charge's start came from a search of many sites, shapes and spins in r²SCAN and HSE06. HSE06 relaxed those starts. To find two states that a downhill path joins, one charge's structure is then given the other charge and relaxed. Each method relaxed both states at those spins, and followed each along the line through the minima, with closed shells kept unpolarised. Lower electronic states were searched for at both minima's structures, and not at the other points. The points take a looser SCF tolerance than the default, which moved a test's energy by under 0.2 meV. Where the carrier leaves its orbital on the defect, the difference of the two curves is extended as a straight line. Levels have Kumagai and Oba's correction (Phys. Rev. B 89, 195205), and count from that method's own band edges. The ions beyond the cell are added, as a second vibration that a point charge displaces, to the relaxation energies, Huang–Rhys factors, light, barriers and cross-sections. Cross-sections follow Alkauskas, Yan and Van de Walle (Phys. Rev. B 90, 075202), on each method's anharmonic curves. All take HSE06's electron–phonon coupling with the bands within 26 meV of the edge, uncorrected for the cell's charge, and a point charge's Sommerfeld factor at HSE06's harmonic mean mass. That analysis is by our own code. There is no spin–orbit coupling, dispersion term, vibrational entropy or narrowing of the gap by vibrations.", "lab_check": {"result": "This kind missed most of the marks that were set before it was compared with measurements. Only its levels passed. The figures are HSE06's, mostly for Si, Ge and GaN, and no gate oxide or silicon nitride was checked.", "levels": "Passed in HSE06 and DD-r²SCAN, and missed in the other two. 55 of 57 were found, and missed by 0.13 eV on average (10% of the gap), and by up to 0.67. DD-r²SCAN's missed by 0.13, HISS's by 0.18 and r²SCAN's by 0.28. Differences within a host missed by 0.14 eV, which is 90% of their mean size, though those over 0.2 eV had the right sign in 93% of pairs. The only three in oxides (Ga₂O₃ and ZnO) were all about 0.4 eV too shallow (34 to 71% of their depth). HSE06's gaps of GaN and AlN are 8% too narrow, and the other hybrids' 5 to 16% too wide. Oxides' gaps may be further off.", "relaxation_energies": "Missed. 20 were too large by 0.17 eV on average (53% of the measured mean), as an offset and not a factor, and the other hybrids' were larger still. In GaN about 0.07 eV of that comes from how the measured ones are defined. Changes within a host were good to 28%, and those over 0.1 eV had the right sign in 96% of pairs. Ten phonon energies were 37% too low, largely as they leave out the ions beyond the cell.", "light": "Missed. All 16 energies were too low, by 0.45 eV on average (17%; DD-r²SCAN's missed by 12% and HISS's by 11%) and by up to 1.3 in ZnO, though changes over 0.2 eV within a host all had the right sign. Ten widths in GaN were within 11% on average, but their order was unreliable.", "cross_sections": "Missed badly. 30 of 44 got a value. The 16 that release under three times their relaxation energy were off by a median factor of 10, and by up to 10⁵. The other 14 were off by a median factor of about 6,000, and by up to 10¹⁰ or more, nearly all too low, as were all 7 at attractive centres.", "barriers": "Missed. The cross-sections' own had a value for only 11, which missed by 0.02 eV on average, or as much as their size. Of the 16 classical barriers on the curves, 8 were under 0.1 eV, and the rest were 0.12 to 2.3 eV. So a high barrier or a small cross-section here doesn't show that the real capture is slow."}, "known_error": "A random sample, of 69 levels of 25 defects, was repeated in HSE06 in a cell about twice as large, at one k-point. In gaps over 2 eV the levels moved by 0.3% of the gap on average, the relaxation energies by 1.5% of their mean and the barriers by 5% of theirs. In narrower gaps those were 1.3%, 7% and 27%, the last mostly in a few cases. Cross-sections typically moved under twofold, but at worst by over 10⁵ (in Ge). By the later, fuller set of those repeats, about one in nine distances between the minima, and one in seven Huang–Rhys factors, moved by 10% or more. Searching 26 crossings in all coordinates changed their barriers by about 20% of their mean, and lowered 5 by over 0.1 eV. In a small cell, VASP's HSE06 repeated 172 sums of the two relaxation energies to 0.3% of their mean in the wider gaps, and to 0.5% in the narrower. In one more it ended in another electronic state, and was 55% higher. A barrier that rests on an extended curve is rough. Searching 47 defects again, with three times the random moves, found a state that was over 0.1 eV lower at 5 of their 154 stable charges (3%), all in oxides.", "definitions": "Q is the mass-weighted distance along the straight line from the higher charge's minimum (x = 0) to the lower's (x = 1). A charge's relaxation energy is its energy at the other's structure above its own minimum. Its phonon energy is from the cell's curvature along Q about that minimum, and its Huang–Rhys factor counts the phonons in its relaxation. A barrier on the curves is the least classical energy at which the two states meet, with the carrier at its band's edge. Tunnelling or a crossing off the line can make a real activation energy far lower, and a repulsive centre's field adds to it. Marcus's is (released − λ)²/4λ, for the mean relaxation energy λ, where the two are within twofold. A capture is inverted if it releases more than the final charge's relaxation energy. Light's energies are vertical ones, between the level and that band's edge. They're given where they lie in the gap and both charges keep the carrier on the defect, and don't show that it glows. A width is at half height, for a Gaussian. It takes one vibration along the line for all those in the cell, and so is narrower than they would give wherever soft and stiff ones both take part. A cross-section is for direct capture by many phonons alone, into one final structure, and is the coefficient over √(3kT/m), with the density-of-states mass. It leaves out capture through excited or hydrogen-like states, other vibrations, Auger capture and light, so a real one can be far larger. The carrier is taken to be in its band, though many oxides trap holes by themselves. A host's atom between the sites, with an empty site beside it, has sometimes just swung aside by about 1 Å, with its bonds whole. A small v is a vacancy.", "notes_with_values_in_HSE06_unless_they_name_another_method": ["This host has a very soft polar vibration, so its values depend more than most on the cell and the lattice.", "In this host HSE06 traps a hole with no defect, about 0.23 eV from its band's edge, and an electron about 0.21 eV from its own. So a defect binds one only by as much as its level is deeper than that.", "Some of these results are doubtful; see the notes after them."], "band_gap_eV": {"HSE06": 3.42, "DD-r²SCAN": 3.47, "HISS": 4.16, "r²SCAN": 2.22}, "level_above_valence_band_eV": {"HSE06": 2.23, "DD-r²SCAN": 2.22, "HISS": 2.48, "r²SCAN": 1.66}, "distance_between_the_minima_u½Å": {"HSE06": 1.96, "DD-r²SCAN": 1.73, "HISS": 1.89, "r²SCAN": 1.43}, "longest_move_of_an_atom_Å": {"HSE06": 0.09, "DD-r²SCAN": 0.09, "HISS": 0.1, "r²SCAN": 0.07}, "part_of_each_relaxation_energy_from_ions_beyond_the_cell_eV": 0.26, "states": [{"charge": 2, "net_spin_μB": 1, "structure_in_HSE06": "One Re lies on a 6-fold site of Ti, with 6 O at 1.79 to 1.96 Å.", "relaxation_energy_eV": {"HSE06": 0.89, "DD-r²SCAN": 0.86, "HISS": 1.0, "r²SCAN": 0.71}, "phonon_energy_meV": {"HSE06": 39, "DD-r²SCAN": 42, "HISS": 44, "r²SCAN": 43}, "Huang_Rhys_factor": {"HSE06": 19.0, "DD-r²SCAN": 17.0, "HISS": 20.0, "r²SCAN": 13.0}}, {"charge": 1, "net_spin_μB": 2, "structure_in_HSE06": "One Re lies on a 6-fold site of Ti, with 6 O at 1.92 to 2.00 Å.", "relaxation_is_a_rough_one_from_an_extended_curve_in": "r²SCAN", "relaxation_energy_eV": {"HSE06": 0.84, "DD-r²SCAN": 0.8, "HISS": 0.96, "r²SCAN": 0.64}, "phonon_energy_meV": {"HSE06": 37, "DD-r²SCAN": 41, "HISS": 42, "r²SCAN": 41}, "Huang_Rhys_factor": {"HSE06": 19.0, "DD-r²SCAN": 16.0, "HISS": 20.0, "r²SCAN": 12.0}}], "electron_capture": {"reaction": "Re_Ti(+2) + e⁻ → Re_Ti(+1)", "centre": "attractive", "energy_released_eV": {"HSE06": 1.19, "DD-r²SCAN": 1.26, "HISS": 1.67, "r²SCAN": 0.56}, "barrier_rests_on_an_extended_curve_in": "HSE06, DD-r²SCAN and r²SCAN", "barrier_on_the_curves_eV": {"HSE06": 0.05, "DD-r²SCAN": 0.08, "r²SCAN": 0.0}, "Marcus's_barrier_eV": {"HSE06": 0.03, "DD-r²SCAN": 0.05, "HISS": 0.12, "r²SCAN": 0.0}, "emitted_light_eV": {"HSE06": 0.35, "DD-r²SCAN": 0.46, "HISS": 0.71}, "its_width_at_0_K_eV": {"HISS": 0.51}, "absorbed_light_that_frees_the_carrier_eV": {"HSE06": 2.08, "DD-r²SCAN": 2.12, "HISS": 2.67, "r²SCAN": 1.26}, "doubts_on_the_cross_section": "The coupling along the line is very weak, as it is where symmetry forbids it, so other vibrations, or a band just past the edge, may carry the capture. With the coupling at Re_Ti(+2) instead, HSE06 gives 1.2e-19 cm². An attractive centre often captures much faster through its hydrogen-like states.", "direct_multiphonon_cross_section_at_300_K_cm²": {"HSE06": 1.5e-18, "DD-r²SCAN": 5.9e-19, "HISS": 1.1e-19, "r²SCAN": 2e-18}, "its_range_among_the_hybrids_in_decades": 1.1, "in_HSE06": {"coupling_eV_per_u½Å": 0.0006, "coupling_taken_at": "Re_Ti(+1)", "Sommerfeld_factor_at_300_K": 1.3, "coefficient_at_300_K_cm³_per_s": 1.8e-11, "cross_section_cm²": {"150 K": 2e-18, "450 K": 1.3e-18}, "its_activation_energy_near_300_K_eV": -0.01}}, "hole_capture": {"reaction": "Re_Ti(+1) + h⁺ → Re_Ti(+2)", "centre": "repulsive", "energy_released_eV": {"HSE06": 2.23, "DD-r²SCAN": 2.22, "HISS": 2.48, "r²SCAN": 1.66}, "barrier_rests_on_an_extended_curve_in": "HISS and r²SCAN", "Marcus's_barrier_eV": {"HSE06": 0.54, "DD-r²SCAN": 0.58, "HISS": 0.57, "r²SCAN": 0.36}, "emitted_light_eV": {"HSE06": 1.34, "DD-r²SCAN": 1.36, "HISS": 1.48, "r²SCAN": 0.95}, "its_width_at_0_K_eV": {"HSE06": 0.51, "DD-r²SCAN": 0.52, "HISS": 0.54, "r²SCAN": 0.5}, "absorbed_light_that_frees_the_carrier_eV": {"HSE06": 3.07, "DD-r²SCAN": 3.02, "HISS": 3.45}, "doubts_on_the_cross_section": "With the coupling at Re_Ti(+1) instead, HSE06 gives 1.6e-22 cm².", "direct_multiphonon_cross_section_at_300_K_cm²": {"HSE06": 1.8e-19, "DD-r²SCAN": 1.4e-19, "HISS": 4.9e-20, "r²SCAN": 1.1e-17}, "its_range_among_the_hybrids_in_decades": 0.6, "in_HSE06": {"coupling_eV_per_u½Å": 0.026, "coupling_taken_at": "Re_Ti(+2)", "Sommerfeld_factor_at_300_K": 0.79, "coefficient_at_300_K_cm³_per_s": 1.3e-12, "cross_section_cm²": {"150 K": 5.4e-20, "450 K": 7.2e-19}, "its_activation_energy_near_300_K_eV": 0.07}}, "agreement_between_methods": {"the_level_lies": {"in the gap's upper half": "HSE06, DD-r²SCAN, HISS and r²SCAN"}, "the_lower_barrier_on_the_curves_is": {"the electron's": "HSE06, DD-r²SCAN, HISS and r²SCAN"}, "the_electron's_capture_is": {"inverted": "HSE06, DD-r²SCAN and HISS", "not inverted": "r²SCAN"}, "the_hole's_capture_is": {"inverted": "HSE06, DD-r²SCAN, HISS and r²SCAN"}, "range_of_λ_among_the_hybrids_as_percent_of_its_mean": 17}, "atoms_in_HSE06": {"orbital_that_takes_the_carrier": "By Löwdin's projections at x = 0.5 and one k-point, which can make like atoms differ, it has 53% on Re1 (mostly d), 8% on O1 (mostly p), 7% on O2 (mostly p) and 7% on O5 (mostly p), and 2% on the half of the atoms that is furthest from the defect.", "bonds_and_near_distances_that_change_most_Å_from_+2_to_+1": ["Ti3–O1 2.188 → 2.038", "Ti4–O1 2.187 → 2.037", "O1–Re1 1.791 → 1.917", "Ti2–O2 2.051 → 1.953", "Ti1–O5 2.047 → 1.953", "O2–Re1 1.921 → 1.997"], "columns": "atom | place at x = 0, in Å from the defect's middle | move to x = 1, in Å | moments at x = 0 and 1, in μB | Bader charges likewise", "nearest_atoms": ["Re1 | 0.00 0.00 0.00 | 0.03 0.03 0.00 | 0.74 1.44 | 2.99 2.72", "O1 | -1.27 -1.27 0.00 | -0.06 -0.06 0.00 | -0.02 0.05 | -1.10 -1.20", "O2 | -0.83 0.94 -1.45 | -0.05 0.01 -0.07 | 0.05 0.08 | -1.17 -1.20", "O3 | 0.95 -0.83 -1.45 | -0.01 -0.01 0.00 | 0.05 0.04 | -1.17 -1.19", "O4 | -0.83 0.95 1.46 | -0.01 -0.01 0.00 | 0.05 0.04 | -1.17 -1.19", "O5 | 0.95 -0.83 1.46 | 0.01 -0.05 0.07 | 0.05 0.08 | -1.17 -1.20", "O6 | 1.39 1.39 0.00 | 0.03 0.03 0.00 | -0.01 0.04 | -1.21 -1.21", "Ti1 | 2.42 -2.24 1.48 | -0.06 0.02 -0.01 | 0.01 0.02 | 2.46 2.46", "Ti2 | -2.26 2.41 -1.48 | 0.03 -0.05 0.01 | 0.01 0.02 | 2.46 2.46", "Ti3 | -2.35 -2.36 -1.55 | 0.06 0.04 0.06 | 0.00 0.02 | 2.44 2.46", "Ti4 | -2.37 -2.34 1.55 | 0.04 0.06 -0.06 | 0.00 0.02 | 2.44 2.46"]}, "curves_in_HSE06": {"columns": "x | Q in u½Å | the cell's energy in eV above its own minimum, of Re_Ti(+2) | of Re_Ti(+1). Brackets mark a point that the curve leaves out, as one charge's electrons are changing their state there or before it, and a dash one that wasn't obtained.", "points": ["-1.73 | -3.40 | 2.632 | –", "-1.32 | -2.59 | 1.427 | –", "-0.90 | -1.76 | 0.623 | –", "-0.46 | -0.90 | 0.153 | (1.144)", "0.00 | 0.00 | 0.000 | 0.582", "0.25 | 0.49 | 0.042 | 0.338", "0.50 | 0.98 | 0.163 | 0.152", "0.75 | 1.47 | 0.361 | 0.038", "1.00 | 1.96 | 0.633 | 0.000", "1.48 | 2.90 | 1.357 | 0.145", "1.97 | 3.86 | 2.386 | 0.614", "2.44 | 4.79 | (3.551) | 1.422", "2.91 | 5.70 | – | 2.629"]}, "host_crystal": {"primitive_cell_Å": ["0.0000 0.0000 2.9532", "4.5962 0.0000 0.0000", "0.0000 4.5962 0.0000"], "supercell_matrix": [[3, 0, 2], [-3, 2, 0], [-3, 0, 2]], "nearest_image_Å": 12.8, "means_over_directions_in_r²SCAN": {"optical_permittivity": 7.0, "static_permittivity": 562.0, "mean_longitudinal_optical_phonon_meV": 95}, "masses_of_one_band_and_valley_in_HSE06": {"electron": {"density_of_states": 0.89, "harmonic_mean": 0.84}, "hole": {"density_of_states": 2.6, "harmonic_mean": 2.6}}}, "notes_on_the_results": {"notes_with_values_in_HSE06_unless_they_name_another_method": ["This Re_Ti(+1) lies 0.03 eV above the lowest that was found at that charge. The level between the two charges' lowest states is at 2.21 eV from the valence band's edge."]}, "run_times": ["HSE06 relaxation and search for lower electronic states in our DFT code, 3 runs (144 atoms): 42 to 80 s each on one H100.", "HSE06 in our DFT code: both charges' relaxations, the points of both curves, and the searches for lower electronic states (144 atoms): 249 s on one H100.", "HSE06 relaxation of the perfect supercell, and band edges in the primitive cell, in our DFT code (144 atoms): 18 s on one H200.", "HSE06 electron–phonon couplings with the band edges in our DFT code (144 atoms): 165 s on one H100.", "DD-r²SCAN in our DFT code: both charges' relaxations, the points of both curves, and the searches for lower electronic states (144 atoms): 292 s on one H100.", "DD-r²SCAN relaxation of the perfect supercell, and band edges in the primitive cell, in our DFT code (144 atoms): 30 s on one H200.", "HISS in our DFT code: both charges' relaxations, the points of both curves, and the searches for lower electronic states (144 atoms): 444 s on one H100.", "HISS relaxation of the perfect supercell, and band edges in the primitive cell, in our DFT code (144 atoms): 29 s on one H100.", "r²SCAN in our DFT code: both charges' relaxations, the points of both curves, and the searches for lower electronic states (144 atoms): 1,144 s on 32 vCPUs (Intel Xeon 6975P-C).", "r²SCAN relaxation of the perfect supercell, and band edges in the primitive cell, in our DFT code (144 atoms): 14 s on 32 vCPUs (AMD EPYC)."]}